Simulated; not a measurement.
{"formula": "Li2Se", "space_group": "Fm-3m", "property": "relaxed structure and ground state", "method": {"name": "rev-vdW-DF2", "program": "VASP 6.6.1", "in_general": "The crystal is relaxed with density functional theory in VASP, a plane-wave PAW code, using rev-vdW-DF2, a nonlocal van der Waals functional, with spin. DFT starts from a learned potential's guess (PET-MAD or PET-OMat) where that lies near the starting structure, and from the starting structure too where the guess goes far. A few collinear magnetic orders are tried wherever a moment survives, and the relaxation keeps the starting symmetry unless such an order lowers it. All this is at 0 K, for perfectly ordered crystals, without zero-point energy, spin–orbit coupling or a Hubbard U. VASP gives the energies, forces and stresses, and our own optimiser moves the atoms and the cell, with the stress corrected for the finite cutoff."}, "values": {"volume_Å3_per_atom": 17.83, "density_g_per_cm3": 2.88, "formation_energy_eV_per_atom": -1.3, "band_gap_eV": 2.94, "least_direct_gap_eV": 3.39, "magnetic_order": "none"}, "structure": {"cell": {"a": 5.982}, "sites": [["Li", "8c", 0.25, 0.25, 0.25], ["Se", "4a", 0, 0, 0]], "relaxed_in": "rev-vdW-DF2", "starting_structure": "a measured one from the Crystallography Open Database", "before_relaxation": {"space_group": "Fm-3m", "cell": {"a": 6.005}, "sites": [["Li", "8c", 0.25, 0.25, 0.25], ["Se", "4a", 0, 0, 0]]}}, "measured": ["Measured at an unlisted temperature: a = 6.005 Å (Zintl et al., Zeitschrift für Elektrochemie und angewandte physikalische Chemie 40, 588, 1934; COD 1011373). Cells that old were often given in kX units, and so may be 0.2% too short. The relaxed volume is 1.1% smaller."], "notes_on_the_results": {"notes": ["Relaxed Li₂Se: space group Fm-3m, 3 atoms in the primitive cell, 17.83 Å³ per atom, 2.88 g/cm³", "Neighbours: Li has 4 Se at 2.59 Å [LiSe₄ tetrahedron]. Se has 8 Li at 2.59 Å [SeLi₈ cube]. The shortest Li–Li distance is 2.99 Å.", "Formation energy: −1.300 eV per atom, from bcc Li (space group Im-3m) and trigonal Se (space group P3_121).", "Magnetism: no moments survive from a start with parallel spins.", "Band gap (rev-vdW-DF2): 2.94 eV, indirect, from Γ to X. The least direct gap is 3.39 eV, at Γ."]}, "run_times": {"this_calculation": ["VASP, rev-vdW-DF2 single point, 2 runs (3 atoms): 11 s (5×5×5 k-mesh, spin-polarised, light settings) and 11 s (7×7×7 k-mesh) on 16 vCPUs (Intel Xeon).", "The learned potential PET-OMat, finite-difference Hessian to precondition DFT's relaxation (3 atoms): 12 s on 4 vCPUs (AMD EPYC).", "VASP, rev-vdW-DF2 relaxation (3 atoms, 5×5×5 k-mesh, 3 steps): 20 s on 16 vCPUs (Intel Xeon).", "VASP, rev-vdW-DF2 single point with band energies (3 atoms, 6×6×6 k-mesh, bands at 52 k-points): 17 s on 16 vCPUs (Intel Xeon).", "Together these used 17 vCPU-minutes."]}}